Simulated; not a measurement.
{"formula": "SrCuScSe3", "space_group": "Cmcm", "property": "infrared spectrum", "method": {"name": "r²SCAN, from the harmonic vibrations at Γ and the Born charges", "program": "dft", "known_error": "In our tests of r²SCAN on 200 measured infrared and Raman lines of 41 crystals, half of the frequencies were within 1.6% and nine in ten within 7%, soft ones worst, but no intensity was compared with a measurement."}, "notes": ["By symmetry, the optical modes are 5Ag + 4B1g + B2g + 5B3g, seen in Raman spectra alone; 6B1u + 6B2u + 4B3u, seen in infrared spectra alone; and 2Au, seen in neither.", "Only a few kinds of bond are examined in naming a mode's motion, so it may also stretch others.", "The lines are at their harmonic, transverse frequencies. Stability away from Γ wasn't calculated. Intensities are areas, averaged over directions and for a mole of the formula as it's written. A relative one has the largest as 100, and is null where symmetry forbids the line. Brackets give the direction of the field that is absorbed. Only the main shares of the kinetic energy are given.", "The remaining notes are on the crystal's structure and ground state.", "r²SCAN puts Cu's and Ag's filled d levels too high, so such a compound's gap is typically 0.6 to 1.1 eV too narrow, and can close."], "caution": "Some of these results are doubtful; see the notes after them.", "values": {"infrared_active_lines": 16, "strongest_line_cm-1": 155, "its_intensity_km_per_mol": 700, "total_intensity_km_per_mol": 2071, "highest_polar_longitudinal_frequency_cm-1": 270, "lines": [{"frequency_cm-1": 55, "symmetry": "B1u (∥ c)", "relative_intensity": 2, "raman_active": false, "kinetic_energy": "Se 42%, Sr 40%"}, {"frequency_cm-1": 61, "symmetry": "B1g", "relative_intensity": null, "raman_active": true, "kinetic_energy": "Cu 46%, Se 31%, Sr 23%"}, {"frequency_cm-1": 68, "symmetry": "Ag", "relative_intensity": null, "raman_active": true, "kinetic_energy": "Se 40%, Cu 34%, Sr 26%"}, {"frequency_cm-1": 71, "symmetry": "Au", "relative_intensity": null, "raman_active": false, "kinetic_energy": "Se 74%, Sc 26%"}, {"frequency_cm-1": 73, "symmetry": "B3u (∥ a)", "relative_intensity": 0, "raman_active": false, "kinetic_energy": "Cu 50%, Se 39%"}, {"frequency_cm-1": 80, "symmetry": "B3g", "relative_intensity": null, "raman_active": true, "kinetic_energy": "Sr 45%, Se 36%, Cu 19%"}, {"frequency_cm-1": 91, "symmetry": "B3g", "relative_intensity": null, "raman_active": true, "kinetic_energy": "Sr 43%, Cu 39%, Se 18%"}, {"frequency_cm-1": 94, "symmetry": "B1g", "relative_intensity": null, "raman_active": true, "kinetic_energy": "Sr 50%, Se 26%, Cu 24%"}, {"frequency_cm-1": 96, "symmetry": "B1u (∥ c)", "relative_intensity": 0, "raman_active": false, "kinetic_energy": "Se 52%, Cu 22%, Sc 16%"}, {"frequency_cm-1": 106, "symmetry": "B2u (∥ b)", "relative_intensity": 4, "raman_active": false, "kinetic_energy": "Se 41%, Cu 39%"}, {"frequency_cm-1": 108, "symmetry": "B1u (∥ c)", "relative_intensity": 18, "raman_active": false, "kinetic_energy": "Se 45%, Sr 30%"}, {"frequency_cm-1": 109, "symmetry": "Ag", "relative_intensity": null, "raman_active": true, "kinetic_energy": "Sr 65%, Se 19%, Cu 16%"}, {"frequency_cm-1": 109, "symmetry": "B3u (∥ a)", "relative_intensity": 1, "raman_active": false, "kinetic_energy": "Sr 75%"}, {"frequency_cm-1": 119, "symmetry": "B2u (∥ b)", "relative_intensity": 28, "raman_active": false, "kinetic_energy": "Sr 59%, Se 38%"}, {"frequency_cm-1": 122, "symmetry": "B2g", "relative_intensity": null, "raman_active": true, "kinetic_energy": "Se 100%"}, {"frequency_cm-1": 132, "symmetry": "B1g", "relative_intensity": null, "raman_active": true, "kinetic_energy": "Se 74%, Sr 25%"}, {"frequency_cm-1": 142, "symmetry": "B3g", "relative_intensity": null, "raman_active": true, "kinetic_energy": "Se 93%"}, {"frequency_cm-1": 152, "symmetry": "Au", "relative_intensity": null, "raman_active": false, "kinetic_energy": "Sc 74%, Se 26%"}, {"frequency_cm-1": 155, "symmetry": "B3u (∥ a)", "relative_intensity": 100, "raman_active": false, "kinetic_energy": "Sc 64%, Se 33%"}, {"frequency_cm-1": 165, "symmetry": "Ag", "relative_intensity": null, "raman_active": true, "kinetic_energy": "Se 94%"}, {"frequency_cm-1": 168, "symmetry": "B2u (∥ b)", "relative_intensity": 1, "raman_active": false, "kinetic_energy": "Se 44%, Cu 33%, Sc 21%", "motion": "stretches Cu–Se"}, {"frequency_cm-1": 177, "symmetry": "B1u (∥ c)", "relative_intensity": 90, "raman_active": false, "kinetic_energy": "Sc 51%, Se 32%, Cu 16%"}, {"frequency_cm-1": 178, "symmetry": "Ag", "relative_intensity": null, "raman_active": true, "kinetic_energy": "Se 62%, Cu 37%", "motion": "stretches Cu–Se"}, {"frequency_cm-1": 178, "symmetry": "B3g", "relative_intensity": null, "raman_active": true, "kinetic_energy": "Se 92%"}, {"frequency_cm-1": 178, "symmetry": "B2u (∥ b)", "relative_intensity": 2, "raman_active": false, "kinetic_energy": "Se 89%"}, {"frequency_cm-1": 183, "symmetry": "B1g", "relative_intensity": null, "raman_active": true, "kinetic_energy": "Se 69%, Cu 28%", "motion": "stretches Cu–Se"}, {"frequency_cm-1": 186, "symmetry": "B3u (∥ a)", "relative_intensity": 15, "raman_active": false, "kinetic_energy": "Se 67%, Cu 28%", "motion": "stretches Cu–Se"}, {"frequency_cm-1": 191, "symmetry": "B1u (∥ c)", "relative_intensity": 5, "raman_active": false, "kinetic_energy": "Se 57%, Cu 24%, Sc 19%", "motion": "stretches Cu–Se"}, {"frequency_cm-1": 193, "symmetry": "Ag", "relative_intensity": null, "raman_active": true, "kinetic_energy": "Se 86%", "motion": "stretches Cu–Se"}, {"frequency_cm-1": 197, "symmetry": "B3g", "relative_intensity": null, "raman_active": true, "kinetic_energy": "Se 62%, Cu 38%", "motion": "stretches Cu–Se"}, {"frequency_cm-1": 231, "symmetry": "B1u (∥ c)", "relative_intensity": 6, "raman_active": false, "kinetic_energy": "Sc 79%, Se 17%"}, {"frequency_cm-1": 242, "symmetry": "B2u (∥ b)", "relative_intensity": 12, "raman_active": false, "kinetic_energy": "Sc 71%, Se 18%"}, {"frequency_cm-1": 251, "symmetry": "B2u (∥ b)", "relative_intensity": 11, "raman_active": false, "kinetic_energy": "Sc 85%"}]}, "structure": {"cell": {"a": 3.987, "b": 13.438, "c": 10.186}, "sites": [["Sr", "4c", 0, 0.2484, 0.25], ["Cu", "4c", 0, 0.5296, 0.25], ["Sc", "4a", 0, 0, 0], ["Se", "4c", 0, 0.9249, 0.25], ["Se", "8f", 0, 0.366, 0.5573]], "relaxed_in": "r²SCAN", "starting_structure": "a calculated one, made by putting other elements into a structure from the Materials Project or the Crystallography Open Database and relaxing it with the learned potential PET-OMat"}, "ground_state": {"method": "r²SCAN", "program": "dft", "energy_above_hull_meV_per_atom": 0, "magnetic_order": "none"}, "notes_on_the_results": {"notes": ["The second strongest line, at 177 cm⁻¹, is 90% as strong as the strongest, so a small error could make them change places.", "The Born charges, as means over directions and each element's atoms, are 2.87 for Sr, 0.33 for Cu, 3.96 for Sc and −2.39 for Se. A line's dipole needn't follow from the mean Born charges, since their principal values run from 2.22 to 4.86 for Sc and from −3.38 to −1.79 for Se."]}, "run_times": {"this_property": ["r²SCAN DFPT Γ-point phonons, permittivity and Born charges with their ground state (12 atoms, 96 k-points, further k-points of its own for the field's response): 2.1 min on 16 vCPUs (AMD EPYC)."]}}